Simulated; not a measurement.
{"formula": "Ca3Rh2Sb3", "space_group": "Cmcm", "property": "optical response and colour of a metal", "method": {"name": "r²SCAN", "program": "dft", "known_error": "In our tests on 21 metals, its reflectance near 633 nm missed the measured one by 4 percentage points in the median, but by 19 to 28 in copper, TiN and AuAl₂, and in an earlier test by 38 in VN."}, "notes": ["The spectrum is that of independent particles, without local fields or spin–orbit coupling. The free electrons' damping isn't calculated, but taken as 0.1 eV. The transitions between bands are smeared by 0.1 eV, and their lifetimes, which would smooth peaks and dips, are left out.", "A reflectance is a flat surface's at normal incidence, and the colour is that of its mirror reflection in daylight. They and ε are means over polarisations. The film is free-standing and has that mean ε, and the sunlight is AM1.5G. The sphere is far smaller than the wavelength, and a value for a range is a mean over photon energy.", "The lowest plasmon is taken as the first energy at which ε₁ rises through zero with an ε₂ under 2, or under 5 if that zero is sharp. The strongest peak of energy loss can lie far higher. Over 8 eV ε₁ often grazes zero, so the plasmon can be many eV wide, and another zero could have counted. Its energy hasn't been tested against measurement."], "structure": {"cell": {"a": 4.577, "b": 11.068, "c": 15.054}, "sites": [["Ca", "4c", 0, 0.1418, 0.25], ["Ca", "8f", 0, 0.4207, 0.1106], ["Rh", "8f", 0, 0.2922, 0.5991], ["Sb", "4c", 0, 0.8409, 0.25], ["Sb", "8f", 0, 0.1322, 0.0371]], "relaxed_in": "r²SCAN", "starting_structure": "a calculated one from the Open Quantum Materials Database"}, "values": {"unscreened_plasma_energy_of_free_electrons_eV": 3.03, "least_unscreened_plasma_energy_over_polarisations_eV": 2.33, "polarisation_of_plasmon_and_onset": "along a", "lowest_plasmon_eV": 14.27, "interband_onset_eV": null, "reflectance_percent": {"450 nm": 36, "550 nm": 42, "633 nm": 46, "650 nm": 47}, "permittivity_at_633_nm": {"ε1": 1.2, "ε2": 15}, "interband_ε2": {"0.5 eV": 31, "0.75 eV": 21, "1 eV": 16, "1.25 eV": 12, "1.5 eV": 12, "2 eV": 14, "3 eV": 9.6, "5 eV": 7.2}, "colour_CIELAB": {"L*": 71, "a*": 2, "b*": 7, "C*": 7}, "sunlight_absorbed_by_an_opaque_piece_percent": 54, "daylight_through_a_10_nm_film_percent": 37, "width_of_hyperbolic_range_eV": 0.0, "absorption_of_a_small_sphere_in_water_um2_per_um3": {"400 to 700 nm": 19, "700 to 1350 nm": 8.1}, "mean_interband_ε2_from_800_to_2500_nm": 17}, "ground_state": {"method": "r²SCAN", "program": "dft", "energy_above_hull_meV_per_atom": 33, "magnetic_order": "none"}, "notes_on_the_results": {"notes": ["The free electrons' plasma energy is 3.03 eV (4.1 along a, 2.3 along b and 2.4 along c). The plasmon is given for light polarised along a, where the crystal conducts best. That polarisation's ε₁ first rises through zero at 1.57 eV, but with an ε₂ of 9.5 that is too damped to count as a plasmon. The lowest zero that is sharp, or has little loss, is the plasmon at 14.27 eV.", "Up to 8 eV, the mean ε₂ of the transitions between bands has a local peak of 16 at 1.8 eV. For light polarised along a, the ε₂ of the transitions between bands is already over 1 at 0.3 eV, the lowest energy that is looked at, so no onset is given. A clear window, in which it stays under 1 just above the plasmon, is looked for only where the plasmon lies under 5 eV.", "At 633 nm, by axis, ε is 2.1 + 11i along a, 1.2 + 15i along b and 0.46 + 18i along c. Depending on the polarisation, it reflects 40% along a, 48% along b and 51% along c, a contrast of 11 points.", "The absorption of a small sphere of it in water has no strong, clear peak between 0.5 and 5 eV, but rises to 57 μm² per μm³ by 5 eV. The sphere's plasmon needs ε₁ near −3.5 and a small ε₂.", "From 0.49 eV to 1.57 eV, ε₁ is negative for one polarisation and positive for another, and that is the widest of several such stretches. But to count as hyperbolic it has to be larger in size than ε₂ in both, and no such range is 0.05 eV wide. Within that stretch it comes nearest at 1.19 eV, where ε is −4.3 + 10i along a, 5.5 + 13i along b and 2.4 + 14i along c."]}, "run_times": {"this_property": ["r²SCAN single point with independent-particle optics (16 atoms, 160 k-points, 40-point k-mesh for the optics, 267 bands, k·p interpolation between the k-points): 1.8 min on 4 vCPUs (AMD EPYC)."]}}